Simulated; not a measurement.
{"step": "Hf(NH3)Cp2Cl* → Hf(NH2)Cp2Cl* + H*", "abbreviations": {"Cp": "cyclopentadienyl, C5H5"}, "face": "HfN(100)", "about": "Part of a network of reactions for the thermal atomic layer deposition of HfN on itself. The slab was cut from the crystal at rev-vdW-DF2's lattice (a = 4.529 Å), and is 6.9 Å thick, with its lowest 50% of atoms held and Hf and N outermost. In rev-vdW-DF2 it had the lowest surface energy of 6 endings with the film's own formula, of 6 low-index faces that aren't polar, each in its smallest cell. In rev-vdW-DF2's tests of this slab with Cl, CO and an adatom, a finer k-mesh than the energies' moved an energy of adsorption by up to 0.02 eV (1.1%), a wider cell (where the site was the same) by 0.01 eV (0.6%), and more held layers by 0.07 eV (3.0%), where the percentages are of those energies' mean size. Its low work function can bring the program's warning of density in the vacuum, but 7.5 Å more vacuum moved the energies of NH₃, NH₂ and Br by at most 0.001 eV (0.1% of their binding). Vibrations are taken on a rigid slab, so by the reduced mass the stretch of a bond to one of its N, other than H's, can be a quarter or more too low.", "method": "Plane-wave PAW DFT in our DFT code. rev-vdW-DF2 made the structures and vibrations, from starts that learned potentials proposed, and r²SCAN+rVV10, optB88-vdW and RPBE are single points on those structures. optB88-vdW is close kin to rev-vdW-DF2, so their agreement shows little, and RPBE has no dispersion, so it binds large fragments too weakly. A star marks what is adsorbed. Each fragment is alone in its cell on a clean face, where a film that grows is crowded and rough. Energies are electronic, with no zero-point energy unless they say so. The slab is Hf60N60, with its lowest 60 atoms held, in a cell of 1.54 nm² by 27.5 Å, with a dipole correction. Its k-mesh is 2×2 shifted for structures and 3×3 shifted for energies, which are extrapolated from a Gaussian smearing of 0.2 eV. Each energy had a search for lower electronic states. rev-vdW-DF2's also tested for a magnet, and the other methods have spin only where it found one. Wavenumbers are with the slab held still, so by the reduced mass the stretch of a bond to one of its atoms is too low, by up to about half where that atom is much the lighter. Reactants and products are each at their lowest found, and apart, from runs that aren't among those timed here. Atoms count as bonded within 1.22 times the sum of their covalent radii plus 0.1 Å, and hollows of different stacking aren't told apart.", "search": "The learned potential PET-MAD began 18 scans and 40 guesses with the bonds half made, and refined the lowest, which it also tried at 24 other places. Another learned potential climbed from 32 copies of the lowest tops. DFT tried 4 of the lowest paths, and a lower one may exist. Moves between sites and conformers are taken to be faster than the step. One calculator jumped between all these structures, which is the likely cause of any warning on its trajectory's energy.", "known_errors": ["Against 15 barriers of small molecules on Ru, Rh, Ir and NiAl, derived from measurements (three are those of functionals that match molecular beams, one of them RPBE), the mean absolute error was 0.41 eV (46% of the mean size) in rev-vdW-DF2, 0.50 (55%) in r²SCAN+rVV10, 0.35 (39%) in optB88-vdW and 0.16 (18%) in RPBE. On average rev-vdW-DF2 put the 7 from the gas 0.56 eV (77%) too low, the 5 splittings on the surface 0.29 eV (31%) too low and the 3 recombinations 0.28 eV (22%) too high. In rev-vdW-DF2, 29 differences between them of over 0.2 eV (0.87 on average) were 58% off, and 86% had the right sign. So rev-vdW-DF2 missed our pass mark (0.2 eV and 25%, with differences under 50% off and 85% right in sign). RPBE met it. Trends between faces are barely tested. No measured case had a halogen, a precursor or a large ligand, or was on Mo or a silicide.", "In all 26 whole reactions that were checked against tabulated enthalpies (of metal halides, carbonyls and RuO₄), all four methods put the way from the gaseous precursor to the film too far uphill, by a mean 1.6 to 1.9 eV a molecule (47% to 57% of the mean size). Their spread doesn't show this error, and how it's shared among the steps is unknown.", "A random 162 steps were searched again on PET-MAD alone, about three times as hard and from another seed. In rev-vdW-DF2 its top was over 0.1 eV lower (about 14% of a typical barrier) in 24, and that much higher in 11. Only 10 of the lower ones were converged saddles that lead to the products, and those were at most 0.5 eV lower.", "As a test of the program alone, VASP made r²SCAN+rVV10 single points on the same structures for 1099 steps of smaller fragments without spin. Its barriers differed from our DFT code's by a mean 0.004 eV (0.6% of their mean size), and by at most 0.03."], "outcome": "The top is a saddle that was converged on DFT's forces, with a negative curvature along its mode. DFT relaxations from its two sides gave the structures before and after it. Those could stop at 0.05 eV/Å, so either may be a shelf and no true minimum.", "top_above_the_reactants_eV": {"rev-vdW-DF2": 0.8, "r²SCAN+rVV10": 0.84, "optB88-vdW": 0.84, "RPBE": 0.83, "range": "0.04 eV, 5% of their mean size (0.04 eV without RPBE)"}, "reaction_energy_eV": {"r²SCAN+rVV10": -2.81, "optB88-vdW": -2.59, "RPBE": -1.38, "signs": "agree"}, "rates": {"about": "By transition-state theory, at kT/h over the highest in free energy of the top and the two sides, with no tunnelling, diffusion or count of equivalent paths. Where two fragments meet, a constant is per site, and is to be multiplied by both coverages. The adsorbate's atoms vibrate harmonically on a rigid slab, with imaginary modes and those under 50 cm⁻¹ raised to that, which understates the entropy of what is loosely bound.", "°C": [200, 300, 400], "forward": {"rev-vdW-DF2_zero_point_change_to_the_top_eV": -0.09, "rev-vdW-DF2_prefactor_over_the_top_at_300_°C_per_s": "7.5e+12", "log10_rate_constant_per_s": {"rev-vdW-DF2": [5.3, 6.6, 7.6], "r²SCAN+rVV10": [4.8, 6.3, 7.3], "optB88-vdW": [4.8, 6.3, 7.3], "RPBE": [4.9, 6.3, 7.3], "range": [0.5, 0.3, 0.3], "range_without_RPBE": [0.5, 0.3, 0.3]}}, "backward": {"rev-vdW-DF2_zero_point_change_to_the_top_eV": 0.09, "rev-vdW-DF2_prefactor_over_the_top_at_300_°C_per_s": "6.0e+13", "log10_rate_constant_per_s": {"rev-vdW-DF2": [-21.3, -15.2, -10.9], "r²SCAN+rVV10": [-26.0, -19.0, -14.2], "optB88-vdW": [-23.7, -17.1, -12.5], "RPBE": [-10.7, -6.4, -3.4], "range": [15.3, 12.6, 10.8], "range_without_RPBE": [4.7, 3.8, 3.3]}}}, "in_rev-vdW-DF2": {"apart": {"Hf(NH3)Cp2Cl*": "C to 1 Hf; Cl to 1 Hf", "Hf(NH2)Cp2Cl*": "Hf to 4 Hf and 1 N; C to 1 Hf (×2); Cl to 1 Hf; N to 1 Hf", "H*": "H to 1 Hf"}, "along_the_path": {"before": {"eV_against_the_top_on_the_structures_mesh": -0.47, "parting_N23–H25_Å": 1.04, "bonded": "Cl to 1 Hf"}, "top": {"eV_against_the_top_on_the_structures_mesh": 0.0, "parting_N23–H25_Å": 1.33, "bonded": "Cl to 1 Hf; N to 1 Hf; H to 1 Hf and 1 N"}, "after": {"eV_against_the_top_on_the_structures_mesh": -0.5, "parting_N23–H25_Å": 2.4, "bonded": "Cl to 1 Hf; N to 1 Hf; H to 1 N"}}, "at_the_top": {"bonds_to_the_slab_Å": {"Cl22–Hf(s)": [2.63], "N23–Hf(s)": [2.64], "H25–N(s)": [1.31], "H25–Hf(s)": [2.21]}, "own_bonds_Å": {"Hf1–C2": 2.43, "Hf1–C4": 2.52, "C2–C4": 1.43, "Hf1–C6": 2.55, "C4–C6": 1.41, "Hf1–C8": 2.46, "C6–C8": 1.42, "Hf1–C10": 2.4, "C2–C10": 1.43, "C8–C10": 1.43, "Hf1–C12": 2.46, "Hf1–C14": 2.39, "C12–C14": 1.43, "Hf1–C16": 2.43, "C14–C16": 1.43, "Hf1–C18": 2.54, "C16–C18": 1.43, "Hf1–C20": 2.55, "C12–C20": 1.42, "C18–C20": 1.41, "Hf1–Cl22": 2.6, "Hf1–N23": 2.32, "N23–H25": 1.33}, "bader_charge_e": -0.25, "bader_charges_e": {"Hf1": 1.92, "C2": -0.2, "C4": -0.16, "C6": -0.12, "C8": -0.17, "C10": -0.17, "C12": -0.17, "C14": -0.17, "C16": -0.2, "C18": -0.17, "C20": -0.12, "Cl22": -0.75, "N23": -1.27}, "work_function_eV": {"clean": 2.87, "with_it": 2.67}, "d_band_centre_of_the_bonded_atoms_when_clean_eV": 1.44, "moment_of_the_cell_μB": 0.8, "largest_move_of_a_slab_atom_Å": 0.1, "wavenumbers_cm-1": "1261i 26 31 42 49 53 58 65 109 140 147 170 232 233 262 276 282 289 295 314 327 415 425 580 586 591 596 711 720 737 752 768 782 790 794 812 815 827 831 833 859 884 889 986 988 991 997 1038 1046 1054 1056 1101 1105 1241 1243 1278 1328 1332 1337 1352 1358 1407 1412 1420 1422 1513 3043 3091 3118 3131 3132 3136 3141 3147 3160 3170 3312 3405"}}, "notes": ["Whatever has over nine atoms other than H is in a wider cell than the rest. Each energy is taken against its own cell's clean slab."], "run_times": ["a search for a fragment's poses with the learned potential PET-MAD (146 atoms): 1,272 s on 16 vCPUs (AMD EPYC).", "a search for a step's saddles with the learned potential PET-MAD (146 atoms): 855 s on 16 vCPUs (Intel Xeon).", "rev-vdW-DF2 search for a saddle and its ends in our DFT code, with the learned potential PET-MAD choosing the steps, 2 runs (146 atoms): 2,883 to 7,651 s each on 16 vCPUs (AMD EPYC).", "rev-vdW-DF2 relaxation of a slab in our DFT code (120 atoms): 125 s on 16 vCPUs (AMD EPYC).", "a run of our DFT code that needed more memory (120 atoms): 345 s on 16 vCPUs (AMD EPYC).", "rev-vdW-DF2 single point on a slab in our DFT code, with a search for lower electronic states, 2 runs (120 to 146 atoms): 807 to 1,102 s each on 32 vCPUs (AMD EPYC, Intel Xeon).", "r²SCAN+rVV10 single point on a slab in our DFT code, with a search for lower electronic states (120 atoms): 994 s on 16 vCPUs (Intel Xeon).", "optB88-vdW single point on a slab in our DFT code, with a search for lower electronic states (120 atoms): 323 s on 16 vCPUs (Intel Xeon).", "RPBE single point on a slab in our DFT code, with a search for lower electronic states (120 atoms): 226 s on 16 vCPUs (Intel Xeon).", "rev-vdW-DF2 single point on a slab in our DFT code, with a search for lower electronic states (120 atoms): 122 s on 16 vCPUs (AMD EPYC).", "searches for saddles and their ends with a learned potential, and not DFT (146 atoms): 27 s on one shared H100.", "r²SCAN+rVV10 single point on a slab in our DFT code, with a search for lower electronic states (146 atoms): 829 s on 32 vCPUs (AMD EPYC).", "optB88-vdW single point on a slab in our DFT code, with a search for lower electronic states (146 atoms): 714 s on 32 vCPUs (AMD EPYC).", "RPBE single point on a slab in our DFT code, with a search for lower electronic states (146 atoms): 574 s on 32 vCPUs (AMD EPYC).", "rev-vdW-DF2 force constants of an adsorbate by finite differences in our DFT code, 5 runs (146 atoms): 2,580 to 4,266 s each on 16 vCPUs (AMD EPYC, Intel Xeon)."]}